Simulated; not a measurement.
{"formula": "Sr2CrMoO6", "space_group": "P2_1/c", "property": "relaxed structure and formation energy", "method": {"name": "r²SCAN+U (U = 1 eV on Cr and 2.7 eV on Mo)", "program": "dft", "known_error": "On oxides and halides with a U in our tests, it missed measured formation enthalpies by 0.03 eV per atom and volumes by 1% on average. Its competing phases and elements may have used one too. Put on one zero, their energies agreed within 0.13 meV per atom in nine of ten, but about one magnetic run in fifty ended in another state."}, "notes": ["A learned potential took the relaxation's first steps, and DFT finished it. No distortion of lower symmetry was looked for, except any that an order of spins or orbitals brings, so the crystal may be unstable against one.", "The hull is built from a list of measured and predicted phases of these elements, in the same method. Most of those were relaxed by a learned potential and then loosely by DFT, which in a few left the potential's cell as it was.", "The energies of the metals with a U, and of O₂, F₂ and Cl₂, each have a shift that is fitted to measured formation enthalpies.", "A label such as O1 counts that element's sites, in the structure's order.", "The formation energy is relative to fcc Sr (ferromagnetic in r²SCAN, unlike the real metal; the moments lower that metal by about 8 meV per Sr atom), Cr's fitted energy, Mo's fitted energy and O₂'s fitted energy.", "The gap in r²SCAN+U may be too narrow, but a U on Mo or W can also open a gap in a crystal that is really a metal.", "r²SCAN+U can choose the wrong magnetic order, or give one to a crystal that really has none."], "caution": "Some of these results are doubtful; see the notes after them.", "structure": {"cell": {"a": 5.544, "b": 5.517, "c": 9.651, "beta": 125.2}, "sites": [["Sr", "4e", 0.2497, 0.0035, 0.7492], ["Cr", "2a", 0, 0, 0], ["Mo", "2d", 0.5, 0, 0.5], ["O", "4e", 0.2148, -0.0007, 0.2489], ["O", "4e", 0.2605, 0.7457, 0.0186], ["O", "4e", 0.2779, 0.2494, 0.0161]], "relaxed_in": "r²SCAN+U (U = 1 eV on Cr and 2.7 eV on Mo)", "before_relaxation": {"source": "a calculated one from the Alexandria database", "space_group": "P2_1/c", "cell": {"a": 5.635, "b": 5.617, "c": 9.785, "beta": 125.11}, "sites": [["Sr", "4e", 0.2528, 0.0119, 0.75], ["Cr", "2a", 0, 0, 0], ["Mo", "2d", 0.5, 0, 0.5], ["O", "4e", 0.1934, 0.0102, 0.2497], ["O", "4e", 0.2689, 0.7313, 0.0259], ["O", "4e", 0.298, 0.2334, 0.0335]]}}, "values": {"formation_energy_eV_per_atom": -2.734, "energy_above_hull_meV_per_atom": 0, "band_gap_eV": 0.57, "gap_is_direct": false, "least_direct_gap_eV": 0.65, "density_g_per_cm3": 5.77, "volume_Å3_per_atom": 12.06, "magnetic_order": "ferrimagnetic", "kind_of_order_is_decided_in_this_method": true, "net_moment_μB_per_formula_unit": 2.0, "dimensions_of_bonding": 3, "is_polar": false, "nearest_neighbours_Å": {"Mo–O": 1.92, "Cr–O": 1.95, "Sr–O": 2.59}, "neighbours": {"Sr": "12 O at 2.59 to 2.96 Å [SrO₁₂ cuboctahedron]", "Cr": "6 O (2 at 1.95, 2 at 1.97 and 2 at 2.00 Å) [CrO₆ octahedron]", "Mo": "6 O (2 at 1.92, 2 at 1.98 and 2 at 1.99 Å) [MoO₆ octahedron]", "O1": "1 Cr at 1.97 Å, 1 Mo at 1.99 Å (Cr–O–Mo 169°) and 4 Sr at 2.59 to 2.96 Å", "O2": "1 Cr at 1.95 Å, 1 Mo at 1.98 Å (Cr–O–Mo 171°) and 4 Sr at 2.65 to 2.93 Å", "O3": "1 Mo at 1.92 Å, 1 Cr at 2.00 Å (Mo–O–Cr 172°) and 4 Sr at 2.66 to 2.91 Å"}, "shortest_distances_of_other_pairs_Å": {"Sr–Cr": 3.37, "Sr–Mo": 3.38, "Sr–Sr": 3.91, "Cr–Mo": 3.91}, "lowest_mixture_of_other_formulas": [{"formula": "Sr3Cr2MoO9", "space_group": "P-3m1", "share_of_atoms": 0.75, "formation_energy_eV_per_atom": -2.755, "structure_is_from": "Alexandria"}, {"formula": "SrMoO3", "space_group": "P-1", "share_of_atoms": 0.25, "formation_energy_eV_per_atom": -2.637, "structure_is_from": "the Materials Project"}], "energy_above_that_mixture_meV_per_atom": -8}, "notes_on_the_results": {"notes": ["Through its 12 O, Sr shares faces with 6 Sr, 4 Cr and 4 Mo, and corners with 12 Sr. Through its 6 O, Cr shares faces with 8 Sr, and corners with 6 Mo. Through its 6 O, Mo shares faces with 8 Sr, and corners with 6 Cr.", "Another structure of this formula, one from the Materials Project in space group I4/mmm, lies 2 meV per atom above the crystal, which counts as a tie, and has nearly the same volume.", "Occupations of the d shells' natural orbitals, out of 1 for each spin, with U = 1 eV on Cr and 2.7 eV on Mo: Cr, majority 0.97 × 3, 0.30, 0.28 and minority 0.25, 0.23, 0.14, 0.13, 0.11; Mo, majority 0.95, 0.40, 0.38, 0.37, 0.34 and minority 0.37, 0.36, 0.34, 0.33, 0.28.", "The electrons with a U may settle in several states, and this is the lowest that a search found in this cell.", "The band gap is indirect, from the zone-boundary point k = (0.5, 0, −1) to Γ. Both edges of the gap belong to the minority spin. The least direct gap within one spin lies at a point near k = (0.03, 0.02, −0.51). Here k is in the reciprocal axes of the conventional cell."]}, "run_times": {"relaxation_and_ground_state": ["The learned potential PET-OMat, first guess at the structure, which DFT may not use (20 atoms): 8 s on 4 vCPUs (AMD EPYC).", "r²SCAN+U single point, 4 runs (20 atoms): from 19 s (24 k-points, spin-polarised, light settings) to 48 s (36 k-points, spin-polarised) on 4 vCPUs (AMD EPYC), summing to 2.2 min.", "r²SCAN+U single point, 18 runs (spin-polarised): from 11 s (20 atoms, 96 k-points, light settings) to 62 s (40 atoms, 48 k-points, light settings) on 16 vCPUs (AMD EPYC), summing to 8.6 min.", "r²SCAN+U search for the lowest filling of the orbitals, 2 runs (20 atoms, 12 k-points, spin-polarised, light settings): 19 s to 4.7 min each on 4 vCPUs (AMD EPYC).", "r²SCAN+U relaxation, 5 runs (spin-polarised): from 19 s (20 atoms, 150 k-points, 2 steps) to 96 s (20 atoms, 72 k-points, 11 steps) on 16 vCPUs, summing to 4.4 min.", "r²SCAN+U single point with band energies, 3 runs (20 atoms, 150 k-points, spin-polarised): from 24 s (bands at 10 k-points) to 40 s (bands at 165 k-points) on 16 vCPUs (AMD EPYC), summing to 91 s.", "Together these used 4.3 vCPU-hours."]}}